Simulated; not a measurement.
{"formula": "PbInCrF6", "space_group": "P-31c", "property": "magnetic ground state among collinear orders", "method": {"name": "r²SCAN+U (U = 1 eV on Cr)", "program": "dft", "known_error": "On oxides and halides with a U in our tests, it told rightly whether a magnet has a net moment or is an antiferromagnet in 158 of 184, missed measured ordered moments by 0.3 μB on average, and gave an order to 10 of 11 that really have none. Its competing phases and elements may have used any of our builds. Put on one zero, their energies agreed within 0.13 meV per atom in nine of ten, but about one magnetic run in fifty ended in another state."}, "notes": ["The moments are spins alone, and a site's is that within a sphere whose radius is about 0.4 of its atom's shortest bond.", "The values with spin–orbit coupling rest on a further run, with no atom moved and the spins started along c. All the others leave it out.", "In our tests on five chlorides and bromides, the gap in r²SCAN with a U was up to 1.5 eV too narrow. We have tested no fluoride, whose gap may be several eV too narrow.", "With spin–orbit coupling a gap in r²SCAN+U is usually too narrow, so it needn't be nearer the real one than the gap without."], "caution": "Some of these results are doubtful; see the notes after them.", "values": {"magnetic_order": "ferromagnetic", "kind_of_order_is_decided_in_this_method": false, "net_moment_μB_per_formula_unit": 3.0, "magnetisation_T": 0.24, "site_moments_μB": {"Cr": 2.42}, "with_spin_orbit": {"sizes_of_spin_moments_μB": {"Cr": 2.42}, "net_spin_moment_μB_per_formula_unit": 3.0}, "without_it_on_the_same_k_points": {"sizes_of_spin_moments_μB": {"Cr": 2.42}, "net_spin_moment_μB_per_formula_unit": 3.0}, "list_of_orders": [{"order": "parallel spins", "energy_meV_per_magnetic_atom": 0}, {"order": "spins opposed in half of the Cr–Cr pairs at 5.76 Å and none at 6.10 Å", "energy_meV_per_magnetic_atom": 0.0}, {"order": "spins opposed in all of the Cr–Cr pairs at 5.76 Å and none at 6.10 Å", "energy_meV_per_magnetic_atom": 0.1}, {"order": "spins opposed in 2/3 of the Cr–Cr pairs at 5.76 Å and 2/3 at 6.10 Å", "energy_meV_per_magnetic_atom": 0.2}]}, "structure": {"cell": {"a": 6.104, "c": 9.119}, "sites": [["Pb", "2b", 0, 0, 0], ["In", "2c", "1/3", "2/3", 0.25], ["Cr", "2d", "2/3", "1/3", 0.25], ["F", "12i", 0.0878, 0.3967, 0.6289]], "relaxed_in": "r²SCAN+U (U = 1 eV on Cr)", "starting_structure": "a calculated one from the Alexandria database"}, "ground_state": {"method": "r²SCAN+U", "program": "dft", "energy_above_hull_meV_per_atom": 90}, "notes_on_the_results": {"notes": ["By their coarse meshes of k-points, the list's energies can be several meV off.", "The lowest orders that were compared lie within 1 meV per magnetic atom of each other, so in this method the crystal would order only below about 10 K, if at all, unless other pairs of spins couple more strongly.", "The magnetic order is undecided, since the lowest states are too close to rank with confidence. One of them has opposed spins and no net moment, and the values are for another.", "This is the lowest state found from seven collinear starts. The list's distances and energies, per Cr, are from rougher runs with fewer k-points, on the structure relaxed from parallel spins. The gap depends on the order: in r²SCAN+U and on the same k-points, another state, with opposed spins and no net moment, has a gap that is 0.17 eV wider. The list leaves out further states, from +0.2 up."]}}